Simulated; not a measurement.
{"formula": "K2CaMgSb2", "space_group": "P-4m2", "property": "effective masses", "method": {"name": "r²SCAN+rVV10 without spin–orbit coupling or phonons, as the bare bands' conductivity masses, averaged over each edge's carriers at 300 K", "program": "The DFT code and BoltzTraP2 26.3.1", "known_error": "In our tests against HSE06 with spin–orbit coupling, r²SCAN's mean masses were 8% off for the electrons of 12 semiconductors and 13% off for the holes of nine, which were mostly too light."}, "notes": ["A carrier's mass is the harmonic mean over directions.", "The distance to the next band is the least at one k-point, among the states within 0.1 eV of the edge.", "Spin–orbit coupling on its heavy atoms can change the masses markedly.", "Spin–orbit coupling splits a degenerate valence top, and can make the holes' density-of-states mass lighter.", "The remaining notes are on the crystal's structure and ground state.", "The gap in r²SCAN+rVV10 is typically 20 to 30% too narrow, by our tests.", "With spin–orbit coupling a gap in r²SCAN+rVV10 is usually too narrow, so it needn't be nearer the real one than the gap without."], "structure": {"cell": {"a": 5.021, "c": 8.243}, "sites": [["K", "2g", 0, 0.5, 0.3586], ["Ca", "1a", 0, 0, 0], ["Mg", "1b", 0.5, 0.5, 0], ["Sb", "2g", 0, 0.5, 0.7927]], "relaxed_in": "r²SCAN+rVV10", "starting_structure": "a calculated one from the Open Quantum Materials Database"}, "values": {"electron_mass_mₑ": 0.22, "electron_masses_by_direction_mₑ": {"in the ab plane": 0.19, "along c": 0.29}, "electron_density_of_states_mass_mₑ": 0.21, "effective_density_of_conduction_states_at_300_K_per_cm3": 2.4e+18, "conduction_bottom_at": "Γ", "distance_to_the_next_conduction_band_eV": 0.43, "hole_mass_mₑ": 2.0, "hole_masses_by_direction_mₑ": {"in the ab plane": 1.4, "along c": 27}, "hole_density_of_states_mass_mₑ": 13, "effective_density_of_valence_states_at_300_K_per_cm3": 1.1e+21, "valence_top_at": "Z", "distance_to_the_next_valence_band_eV": 0.0}, "ground_state": {"method": "r²SCAN+rVV10", "program": "dft", "energy_above_hull_meV_per_atom": 12, "magnetic_order": "none"}, "notes_on_the_results": {"notes": ["The valence band comes within 0.02 eV of its top at Γ too.", "Two bands meet at the valence top, to within 5 meV."]}, "run_times": {"this_property": ["r²SCAN+rVV10 single point with band energies, 2 runs (6 atoms, 75 k-points): 10 s (bands at 1 k-point) and 18 s (bands at 39 k-points) on 4 vCPUs (Intel Xeon).", "r²SCAN+rVV10 single point with band energies, 5 runs (6 atoms, 75 k-points): from 9 s (bands at 251 k-points) to 14 s (bands at 255 k-points) on 16 vCPUs (Intel Xeon), summing to 61 s.", "BoltzTraP2, band interpolation and Boltzmann transport (6 atoms, 6 bands, 706 irreducible k-points): 21 s on 4 vCPUs (AMD EPYC).", "Together these used 20 vCPU-minutes."]}}